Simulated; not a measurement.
{"material": "amorphous Nb₀.₈Y₀.₂O₂.₃ on 4H-SiC", "family": "amorphous insulators on GaN and silicon carbide", "design": {"channel": "4H-SiC", "host": "Nb", "guest": "Y", "share": 0.2, "nitrogen": 0}, "what": "one periodic stack of amorphous Nb₀.₈Y₀.₂O₂.₃ and 4H-SiC(0001), with two interfaces", "formula": "Nb24Y6C120H24O81Si120", "method": "Quenched from the melt with the learned potential PET-MAD, and partly relaxed in r²SCAN with the channel's inner planes held. The barriers use this stack's line-up, HSE06 edges for the channel, and dielectric-dependent PBE0 edges for the vibrating glass. The channel is two mirrored halves, whose backs are capped with hydrogen and face each other across a gap.", "check_against_measurements": {"summary": "Barriers for holes were compared with 18 photoemission values from three groups, mostly of simple oxides on GaN. A change of insulator within one group's values was 0.63 eV off, against 1.03 eV for predicting no change, but among the metal oxides alone it was hardly better than predicting no change. Barriers for electrons failed the same check (1.6 eV off, no better than no change), and oxynitrides, the interface's own dipole and the other properties are unchecked.", "properties": {"barrier for holes": {"bar": "missed, with an error in a change of 0.63 eV, where 0.5 was allowed and predicting no change gives 1.03", "least_change_taken_as_resolved": "0.65 eV"}}, "failed": {"barrier for electrons": "an error in a change of 1.63 eV, against a bar of 0.50 and 1.60 for predicting no change"}}, "known_limit": "Against 12 measured cases on GaN and SiC, ten of this method's conduction edges were within about 0.8 eV, as often high as low. MgO's was about 3 eV too low, and that of an oxide of Al and Ti 1.5 eV too high. So a change in the barrier for electrons between insulators was no better than predicting none.", "caveats": ["By our own rule, a cell is partly crystallised if its cations' strongest Bragg peak is over half a perfect crystal's. Glassy ones have 0.15 to 0.4 of it, and some lie between.", "The hybrid's gaps of these glasses can miss those of real films by about 2 eV either way. Silica's is 9.9 eV against a measured 8.9 (Afanas'ev and Stesmans, 2000), and MgO's barriers on GaN are 2.3 eV for holes and 0.1 for electrons, against a measured 1.2 and 2.8 (Supardan and colleagues, 2019)."], "quench_ps": 13.8, "partly_crystallised": false, "strongest_bragg_peak_of_the_cations": 0.349, "barriers_ev": {"electrons": -0.541, "holes": 2.708}, "r2scan_gap_at_one_k_point_ev": 1.059, "largest_force_left_ev_angstrom": 0.371, "structure_from_learned_potential": {"lattice_angstrom": [[9.228, 5.328, 0.0], [-9.228, 5.328, 0.0], [0.0, 0.0, 50.917]], "sites_fractional": [["Si", 0.9997, 0.5004, 0.5385], ["Si", 0.1648, 0.8329, 0.5385], ["Si", 0.0031, 0.0022, 0.5387], ["Si", 0.1664, 0.3325, 0.5389], ["Si", 0.3331, 0.6653, 0.5374], ["Si", 0.332, 0.1646, 0.5384], ["Si", 0.5011, 0.5, 0.5385], ["Si", 0.6677, 0.8356, 0.5385], ["Si", 0.501, 0.0001, 0.5386], ["Si", 0.6633, 0.33, 0.5384], ["Si", 0.832, 0.6652, 0.5387], ["Si", 0.8334, 0.1662, 0.54], ["C", 0.1663, 0.667, 0.526], ["C", 0.3329, 0.9983, 0.5262], ["C", 0.1678, 0.1668, 0.5257], ["C", 0.3339, 0.4992, 0.5261], ["C", 0.5001, 0.8333, 0.526], ["C", 0.4981, 0.3318, 0.5259], ["C", 0.6674, 0.668, 0.5263], ["C", 0.8356, 0.0016, 0.5265], ["C", 0.6676, 0.1659, 0.5261], ["C", 0.8315, 0.4983, 0.5263], ["C", 0.9984, 0.8326, 0.5262], ["C", 0.9988, 0.3332, 0.5266], ["Si", 0.1665, 0.6668, 0.4889], ["Si", 0.3332, 0.9996, 0.489], ["Si", 0.1669, 0.1667, 0.4889], ["Si", 0.3334, 0.4996, 0.489], ["Si", 0.5001, 0.8335, 0.4889], ["Si", 0.4993, 0.3329, 0.4889], ["Si", 0.667, 0.6671, 0.4891], ["Si", 0.834, 0.0006, 0.4893], ["Si", 0.6672, 0.1666, 0.4891], ["Si", 0.8328, 0.4995, 0.4891], ["Si", 0.9994, 0.8332, 0.489], ["Si", 0.9992, 0.333, 0.4893], ["C", 0.1667, 0.5, 0.4765], ["C", 0.3333, 0.8333, 0.4765], ["C", 0.1667, 1.0, 0.4765], ["C", 0.3333, 0.3333, 0.4765], ["C", 0.5, 0.6667, 0.4765], ["C", 0.5, 0.1667, 0.4765], ["C", 0.6667, 0.5, 0.4765], ["C", 0.8333, 0.8333, 0.4765], ["C", 0.6667, 1.0, 0.4765], ["C", 0.8333, 0.3333, 0.4765], ["C", 0.0, 0.6667, 0.4765], ["C", 0.0, 0.1667, 0.4765], ["Si", 0.1667, 0.5, 0.4393], ["Si", 0.3333, 0.8333, 0.4393], ["Si", 0.1667, 1.0, 0.4393], ["Si", 0.3333, 0.3333, 0.4393], ["Si", 0.5, 0.6667, 0.4393], ["Si", 0.5, 0.1667, 0.4393], ["Si", 0.6667, 0.5, 0.4393], ["Si", 0.8333, 0.8333, 0.4393], ["Si", 0.6667, 1.0, 0.4393], ["Si", 0.8333, 0.3333, 0.4393], ["Si", 0.0, 0.6667, 0.4393], ["Si", 0.0, 0.1667, 0.4393], ["C", 0.1667, 0.6667, 0.4269], ["C", 0.3333, 0.0, 0.4269], ["C", 0.1667, 0.1667, 0.4269], ["C", 0.3333, 0.5, 0.4269], ["C", 0.5, 0.8333, 0.4269], ["C", 0.5, 0.3333, 0.4269], ["C", 0.6667, 0.6667, 0.4269], ["C", 0.8333, 0.0, 0.4269], ["C", 0.6667, 0.1667, 0.4269], ["C", 0.8333, 0.5, 0.4269], ["C", 0.0, 0.8333, 0.4269], ["C", 0.0, 0.3333, 0.4269], ["Si", 0.1667, 0.6667, 0.3899], ["Si", 0.3333, 0.0, 0.3899], ["Si", 0.1667, 0.1667, 0.3899], ["Si", 0.3333, 0.5, 0.3899], ["Si", 0.5, 0.8333, 0.3899], ["Si", 0.5, 0.3333, 0.3899], ["Si", 0.6667, 0.6667, 0.3899], ["Si", 0.8333, 0.0, 0.3899], ["Si", 0.6667, 0.1667, 0.3899], ["Si", 0.8333, 0.5, 0.3899], ["Si", 0.0, 0.8333, 0.3899], ["Si", 0.0, 0.3333, 0.3899], ["C", 1.0, 0.5, 0.3776], ["C", 0.1667, 0.8333, 0.3776], ["C", 0.0, 0.0, 0.3776], ["C", 0.1667, 0.3333, 0.3776], ["C", 0.3333, 0.6667, 0.3776], ["C", 0.3333, 0.1667, 0.3776], ["C", 0.5, 0.5, 0.3776], ["C", 0.6667, 0.8333, 0.3776], ["C", 0.5, 1.0, 0.3776], ["C", 0.6667, 0.3333, 0.3776], ["C", 0.8333, 0.6667, 0.3776], ["C", 0.8333, 0.1667, 0.3776], ["Si", 1.0, 0.5, 0.3404], ["Si", 0.1667, 0.8333, 0.3404], ["Si", 0.0, 0.0, 0.3404], ["Si", 0.1667, 0.3333, 0.3404], ["Si", 0.3333, 0.6667, 0.3404], ["Si", 0.3333, 0.1667, 0.3404], ["Si", 0.5, 0.5, 0.3404], ["Si", 0.6667, 0.8333, 0.3404], ["Si", 0.5, 1.0, 0.3404], ["Si", 0.6667, 0.3333, 0.3404], ["Si", 0.8333, 0.6667, 0.3404], ["Si", 0.8333, 0.1667, 0.3404], ["C", 0.1667, 0.6667, 0.328], ["C", 0.3333, 0.0, 0.328], ["C", 0.1667, 0.1667, 0.328], ["C", 0.3333, 0.5, 0.328], ["C", 0.5, 0.8333, 0.328], ["C", 0.5, 0.3333, 0.328], ["C", 0.6667, 0.6667, 0.328], ["C", 0.8333, 0.0, 0.328], ["C", 0.6667, 0.1667, 0.328], ["C", 0.8333, 0.5, 0.328], ["C", 0.0, 0.8333, 0.328], ["C", 0.0, 0.3333, 0.328], ["H", 0.1667, 0.6667, 0.307], ["H", 0.3333, 0.0, 0.307], ["H", 0.1667, 0.1667, 0.307], ["H", 0.3333, 0.5, 0.307], ["H", 0.5, 0.8333, 0.307], ["H", 0.5, 0.3333, 0.307], ["H", 0.6667, 0.6667, 0.307], ["H", 0.8333, 0.0, 0.307], ["H", 0.6667, 0.1667, 0.307], ["H", 0.8333, 0.5, 0.307], ["H", 0.0, 0.8333, 0.307], ["H", 0.0, 0.3333, 0.307], ["Si", 0.9974, 0.5027, 0.9992], ["Si", 0.1651, 0.8378, 0.9995], ["Si", 0.9985, 0.0006, 0.0007], ["Si", 0.1665, 0.3374, 1.0], ["Si", 0.3348, 0.6674, 0.0004], ["Si", 0.3338, 0.1677, 0.9994], ["Si", 0.4989, 0.5032, 1.0], ["Si", 0.6693, 0.8403, 0.9998], ["Si", 0.4962, 0.0032, 0.9991], ["Si", 0.6684, 0.3367, 0.0001], ["Si", 0.8353, 0.6692, 0.0003], ["Si", 0.8347, 0.1682, 0.0005], ["C", 0.1663, 0.6692, 0.0111], ["C", 0.3319, 0.002, 0.0125], ["C", 0.1669, 0.1695, 0.0115], ["C", 0.3329, 0.5008, 0.0131], ["C", 0.5001, 0.8373, 0.012], ["C", 0.5001, 0.3359, 0.0116], ["C", 0.667, 0.6698, 0.0114], ["C", 0.8345, 0.0028, 0.0133], ["C", 0.6657, 0.1678, 0.0116], ["C", 0.8332, 0.5024, 0.0128], ["C", 0.9995, 0.8352, 0.0129], ["C", 0.0003, 0.3373, 0.012], ["Si", 0.1664, 0.6671, 0.0489], ["Si", 0.3331, 0.0002, 0.0493], ["Si", 0.1668, 0.1672, 0.0491], ["Si", 0.3332, 0.5, 0.0497], ["Si", 0.5001, 0.8344, 0.0491], ["Si", 0.4999, 0.3337, 0.0491], ["Si", 0.6667, 0.6672, 0.0491], ["Si", 0.8334, 0.0002, 0.0498], ["Si", 0.6663, 0.1665, 0.0491], ["Si", 0.8335, 0.5004, 0.0495], ["Si", 0.9999, 0.8335, 0.0496], ["Si", 0.0002, 0.3343, 0.0492], ["C", 0.1667, 0.5, 0.0617], ["C", 0.3333, 0.8333, 0.0617], ["C", 0.1667, 1.0, 0.0617], ["C", 0.3333, 0.3333, 0.0617], ["C", 0.5, 0.6667, 0.0617], ["C", 0.5, 0.1667, 0.0617], ["C", 0.6667, 0.5, 0.0617], ["C", 0.8333, 0.8333, 0.0617], ["C", 0.6667, 1.0, 0.0617], ["C", 0.8333, 0.3333, 0.0617], ["C", 0.0, 0.6667, 0.0617], ["C", 0.0, 0.1667, 0.0617], ["Si", 0.1667, 0.5, 0.0989], ["Si", 0.3333, 0.8333, 0.0989], ["Si", 0.1667, 1.0, 0.0989], ["Si", 0.3333, 0.3333, 0.0989], ["Si", 0.5, 0.6667, 0.0989], ["Si", 0.5, 0.1667, 0.0989], ["Si", 0.6667, 0.5, 0.0989], ["Si", 0.8333, 0.8333, 0.0989], ["Si", 0.6667, 1.0, 0.0989], ["Si", 0.8333, 0.3333, 0.0989], ["Si", 0.0, 0.6667, 0.0989], ["Si", 0.0, 0.1667, 0.0989], ["C", 0.1667, 0.6667, 0.1113], ["C", 0.3333, 0.0, 0.1113], ["C", 0.1667, 0.1667, 0.1113], ["C", 0.3333, 0.5, 0.1113], ["C", 0.5, 0.8333, 0.1113], ["C", 0.5, 0.3333, 0.1113], ["C", 0.6667, 0.6667, 0.1113], ["C", 0.8333, 0.0, 0.1113], ["C", 0.6667, 0.1667, 0.1113], ["C", 0.8333, 0.5, 0.1113], ["C", 0.0, 0.8333, 0.1113], ["C", 0.0, 0.3333, 0.1113], ["Si", 0.1667, 0.6667, 0.1484], ["Si", 0.3333, 0.0, 0.1484], ["Si", 0.1667, 0.1667, 0.1484], ["Si", 0.3333, 0.5, 0.1484], ["Si", 0.5, 0.8333, 0.1484], ["Si", 0.5, 0.3333, 0.1484], ["Si", 0.6667, 0.6667, 0.1484], ["Si", 0.8333, 0.0, 0.1484], ["Si", 0.6667, 0.1667, 0.1484], ["Si", 0.8333, 0.5, 0.1484], ["Si", 0.0, 0.8333, 0.1484], ["Si", 0.0, 0.3333, 0.1484], ["C", 1.0, 0.5, 0.1606], ["C", 0.1667, 0.8333, 0.1606], ["C", 0.0, 0.0, 0.1606], ["C", 0.1667, 0.3333, 0.1606], ["C", 0.3333, 0.6667, 0.1606], ["C", 0.3333, 0.1667, 0.1606], ["C", 0.5, 0.5, 0.1606], ["C", 0.6667, 0.8333, 0.1606], ["C", 0.5, 1.0, 0.1606], ["C", 0.6667, 0.3333, 0.1606], ["C", 0.8333, 0.6667, 0.1606], ["C", 0.8333, 0.1667, 0.1606], ["Si", 1.0, 0.5, 0.1978], ["Si", 0.1667, 0.8333, 0.1978], ["Si", 0.0, 0.0, 0.1978], ["Si", 0.1667, 0.3333, 0.1978], ["Si", 0.3333, 0.6667, 0.1978], ["Si", 0.3333, 0.1667, 0.1978], ["Si", 0.5, 0.5, 0.1978], ["Si", 0.6667, 0.8333, 0.1978], ["Si", 0.5, 1.0, 0.1978], ["Si", 0.6667, 0.3333, 0.1978], ["Si", 0.8333, 0.6667, 0.1978], ["Si", 0.8333, 0.1667, 0.1978], ["C", 0.1667, 0.6667, 0.2102], ["C", 0.3333, 0.0, 0.2102], ["C", 0.1667, 0.1667, 0.2102], ["C", 0.3333, 0.5, 0.2102], ["C", 0.5, 0.8333, 0.2102], ["C", 0.5, 0.3333, 0.2102], ["C", 0.6667, 0.6667, 0.2102], ["C", 0.8333, 0.0, 0.2102], ["C", 0.6667, 0.1667, 0.2102], ["C", 0.8333, 0.5, 0.2102], ["C", 0.0, 0.8333, 0.2102], ["C", 0.0, 0.3333, 0.2102], ["H", 0.1667, 0.6667, 0.2312], ["H", 0.3333, 0.0, 0.2312], ["H", 0.1667, 0.1667, 0.2312], ["H", 0.3333, 0.5, 0.2312], ["H", 0.5, 0.8333, 0.2312], ["H", 0.5, 0.3333, 0.2312], ["H", 0.6667, 0.6667, 0.2312], ["H", 0.8333, 0.0, 0.2312], ["H", 0.6667, 0.1667, 0.2312], ["H", 0.8333, 0.5, 0.2312], ["H", 0.0, 0.8333, 0.2312], ["H", 0.0, 0.3333, 0.2312], ["O", 0.8289, 0.0263, 0.6169], ["O", 0.9592, 0.6959, 0.7799], ["Nb", 0.0683, 0.3462, 0.8394], ["Nb", 0.5836, 0.4423, 0.7949], ["O", 0.627, 0.7626, 0.7584], ["Nb", 0.5272, 0.3921, 0.8974], ["O", 0.1763, 0.3522, 0.9673], ["O", 0.8555, 0.8659, 0.9279], ["O", 0.4232, 0.2477, 0.802], ["O", 0.3436, 0.8797, 0.9236], ["O", 0.1565, 0.0573, 0.8366], ["Y", 0.0236, 0.2515, 0.603], ["O", 0.3723, 0.7179, 0.8554], ["O", 0.1604, 0.3271, 0.5701], ["O", 0.6469, 0.4704, 0.9254], ["O", 0.9393, 0.6602, 0.9204], ["O", 0.8309, 0.1578, 0.5724], ["O", 0.3283, 0.0302, 0.6132], ["O", 0.2602, 0.4739, 0.6169], ["Nb", 0.358, 0.8071, 0.8185], ["O", 0.9213, 0.0049, 0.6843], ["O", 0.4846, 0.505, 0.9673], ["O", 0.1578, 0.9828, 0.925], ["O", 0.7565, 0.4392, 0.8056], ["O", 0.847, 0.1635, 0.9688], ["Nb", 0.0439, 0.0902, 0.7192], ["O", 0.3311, 0.6632, 0.5696], ["Nb", 0.2855, 0.2392, 0.8276], ["Nb", 0.8849, 0.6572, 0.874], ["Y", 0.2515, 0.7143, 0.891], ["O", 0.6346, 0.1359, 0.8743], ["O", 0.3401, 0.161, 0.9673], ["O", 0.8306, 0.6533, 0.5712], ["Nb", 0.8232, 0.4705, 0.9424], ["O", 0.9779, 0.4999, 0.967], ["O", 0.0006, 0.2131, 0.7353], ["O", 0.8367, 0.355, 0.9188], ["Nb", 0.1532, 0.0035, 0.5977], ["Nb", 0.669, 0.9747, 0.5985], ["O", 0.8337, 0.5291, 0.6136], ["O", 0.6329, 0.1246, 0.6142], ["O", 0.508, 0.5472, 0.8797], ["Y", 0.8492, 0.2035, 0.89], ["O", 0.6948, 0.5637, 0.7667], ["Nb", 0.4971, 0.6325, 0.8481], ["Nb", 0.4587, 0.0898, 0.8615], ["O", 0.456, 0.184, 0.9119], ["O", 0.1668, 0.7432, 0.8181], ["Nb", 0.3454, 0.046, 0.9378], ["O", 0.5121, 0.0102, 0.5707], ["Nb", 0.9528, 0.599, 0.8092], ["O", 0.5621, 0.5231, 0.8252], ["O", 0.5183, 0.5076, 0.5703], ["O", 0.0205, 0.454, 0.8158], ["Nb", 0.4367, 0.6639, 0.7725], ["Nb", 0.3314, 0.4762, 0.9444], ["Nb", 0.8159, 0.7756, 0.7653], ["O", 0.4089, 0.8298, 0.7829], ["Y", 0.1989, 0.3243, 0.7624], ["O", 0.7112, 0.4748, 0.877], ["Nb", 0.8618, 0.0439, 0.9418], ["O", 0.3455, 0.6575, 0.9686], ["O", 0.0409, 0.4018, 0.8714], ["O", 0.1526, 0.2625, 0.8048], ["O", 0.9879, 0.1751, 0.9189], ["O", 0.4071, 0.6471, 0.8119], ["O", 0.6778, 0.8606, 0.9681], ["O", 0.1484, 0.8313, 0.5708], ["O", 0.1779, 0.2095, 0.6881], ["O", 0.357, 0.369, 0.9189], ["O", 0.8932, 0.6888, 0.8352], ["Nb", 0.6502, 0.5213, 0.5984], ["O", 0.8505, 0.6708, 0.968], ["O", 0.6448, 0.3208, 0.5704], ["O", 0.0504, 0.6512, 0.8733], ["O", 0.1598, 0.6688, 0.6158], ["O", 0.2063, 0.1546, 0.74], ["O", 0.4612, 0.0054, 0.8284], ["O", 0.479, 0.0018, 0.9668], ["O", 0.9255, 0.8958, 0.7377], ["O", 0.8577, 0.879, 0.7953], ["O", 0.6358, 0.6386, 0.6191], ["O", 0.0063, 0.2657, 0.6485], ["O", 0.7025, 0.0103, 0.9209], ["O", 0.9286, 0.1518, 0.8471], ["Nb", 0.0507, 0.1357, 0.6601], ["Y", 0.5032, 0.8389, 0.9421], ["O", 0.6685, 0.8502, 0.5704], ["O", 0.5312, 0.3324, 0.6145], ["O", 0.9043, 0.8356, 0.8768], ["O", 0.353, 0.6224, 0.9201], ["O", 0.5029, 0.8159, 0.6165], ["Nb", 0.9978, 0.6527, 0.5964], ["Nb", 0.322, 0.6528, 0.6062], ["Nb", 0.5069, 0.1677, 0.5969], ["O", 0.6824, 0.3471, 0.9681], ["O", 0.0032, 0.5162, 0.5707], ["O", 0.0246, 0.0121, 0.5709], ["O", 0.3119, 0.9297, 0.8752], ["O", 0.2686, 0.3925, 0.847], ["Nb", 0.9899, 0.8282, 0.942], ["O", 0.4289, 0.4751, 0.7777], ["O", 0.6643, 0.7992, 0.8459], ["O", 0.2755, 0.5587, 0.7531], ["Y", 0.9075, 0.9293, 0.8377], ["O", 0.4259, 0.2538, 0.8605], ["O", 0.0242, 0.8296, 0.6133], ["O", 0.9875, 0.9901, 0.9685], ["O", 0.1216, 0.1196, 0.6234], ["O", 0.3288, 0.1465, 0.5708], ["O", 0.156, 0.8524, 0.9675]]}, "structure_after_r2scan": {"lattice_angstrom": [[9.228, 5.328, 0.0], [-9.228, 5.328, 0.0], [0.0, 0.0, 50.917]], "sites_fractional": [["Si", 0.9996, 0.4997, 0.5385], ["Si", 0.1643, 0.8324, 0.5381], ["Si", 0.0027, 0.0009, 0.5378], ["Si", 0.1669, 0.3317, 0.5384], ["Si", 0.3327, 0.6648, 0.5374], ["Si", 0.3319, 0.1643, 0.5381], ["Si", 0.501, 0.4996, 0.5383], ["Si", 0.6675, 0.8352, 0.5382], ["Si", 0.5009, 0.9994, 0.5385], ["Si", 0.663, 0.3293, 0.5382], ["Si", 0.8317, 0.6646, 0.5383], ["Si", 0.8336, 0.1651, 0.54], ["C", 0.166, 0.6663, 0.5261], ["C", 0.333, 0.9978, 0.5262], ["C", 0.1679, 0.1664, 0.5255], ["C", 0.334, 0.4991, 0.5261], ["C", 0.4996, 0.8326, 0.5261], ["C", 0.4981, 0.3317, 0.5259], ["C", 0.6672, 0.6677, 0.5263], ["C", 0.835, 0.0008, 0.5264], ["C", 0.6679, 0.1654, 0.5263], ["C", 0.8313, 0.4976, 0.5263], ["C", 0.9979, 0.8315, 0.5259], ["C", 0.9988, 0.3325, 0.5268], ["Si", 0.1665, 0.6667, 0.4889], ["Si", 0.3333, 0.9994, 0.489], ["Si", 0.1671, 0.1668, 0.4888], ["Si", 0.3335, 0.4996, 0.489], ["Si", 0.4999, 0.8334, 0.4889], ["Si", 0.4992, 0.3328, 0.4889], ["Si", 0.667, 0.6671, 0.489], ["Si", 0.8338, 0.0005, 0.4891], ["Si", 0.6673, 0.1666, 0.4892], ["Si", 0.8328, 0.4992, 0.4891], ["Si", 0.9993, 0.8329, 0.4889], ["Si", 0.9991, 0.3328, 0.4893], ["C", 0.1667, 0.5, 0.4765], ["C", 0.3333, 0.8333, 0.4765], ["C", 0.1667, 1.0, 0.4765], ["C", 0.3333, 0.3333, 0.4765], ["C", 0.5, 0.6667, 0.4765], ["C", 0.5, 0.1667, 0.4765], ["C", 0.6667, 0.5, 0.4765], ["C", 0.8333, 0.8333, 0.4765], ["C", 0.6667, 1.0, 0.4765], ["C", 0.8333, 0.3333, 0.4765], ["C", 0.0, 0.6667, 0.4765], ["C", 0.0, 0.1667, 0.4765], ["Si", 0.1667, 0.5, 0.4393], ["Si", 0.3333, 0.8333, 0.4393], ["Si", 0.1667, 1.0, 0.4393], ["Si", 0.3333, 0.3333, 0.4393], ["Si", 0.5, 0.6667, 0.4393], ["Si", 0.5, 0.1667, 0.4393], ["Si", 0.6667, 0.5, 0.4393], ["Si", 0.8333, 0.8333, 0.4393], ["Si", 0.6667, 1.0, 0.4393], ["Si", 0.8333, 0.3333, 0.4393], ["Si", 0.0, 0.6667, 0.4393], ["Si", 0.0, 0.1667, 0.4393], ["C", 0.1667, 0.6667, 0.4269], ["C", 0.3333, 0.0, 0.4269], ["C", 0.1667, 0.1667, 0.4269], ["C", 0.3333, 0.5, 0.4269], ["C", 0.5, 0.8333, 0.4269], ["C", 0.5, 0.3333, 0.4269], ["C", 0.6667, 0.6667, 0.4269], ["C", 0.8333, 0.0, 0.4269], ["C", 0.6667, 0.1667, 0.4269], ["C", 0.8333, 0.5, 0.4269], ["C", 0.0, 0.8333, 0.4269], ["C", 0.0, 0.3333, 0.4269], ["Si", 0.1667, 0.6667, 0.3899], ["Si", 0.3333, 0.0, 0.3899], ["Si", 0.1667, 0.1667, 0.3899], ["Si", 0.3333, 0.5, 0.3899], ["Si", 0.5, 0.8333, 0.3899], ["Si", 0.5, 0.3333, 0.3899], ["Si", 0.6667, 0.6667, 0.3899], ["Si", 0.8333, 0.0, 0.3899], ["Si", 0.6667, 0.1667, 0.3899], ["Si", 0.8333, 0.5, 0.3899], ["Si", 0.0, 0.8333, 0.3899], ["Si", 0.0, 0.3333, 0.3899], ["C", 1.0, 0.5, 0.3776], ["C", 0.1667, 0.8333, 0.3776], ["C", 0.0, 0.0, 0.3776], ["C", 0.1667, 0.3333, 0.3776], ["C", 0.3333, 0.6667, 0.3776], ["C", 0.3333, 0.1667, 0.3776], ["C", 0.5, 0.5, 0.3776], ["C", 0.6667, 0.8333, 0.3776], ["C", 0.5, 1.0, 0.3776], ["C", 0.6667, 0.3333, 0.3776], ["C", 0.8333, 0.6667, 0.3776], ["C", 0.8333, 0.1667, 0.3776], ["Si", 1.0, 0.5, 0.3404], ["Si", 0.1667, 0.8333, 0.3404], ["Si", 0.0, 0.0, 0.3404], ["Si", 0.1667, 0.3333, 0.3404], ["Si", 0.3333, 0.6667, 0.3404], ["Si", 0.3333, 0.1667, 0.3404], ["Si", 0.5, 0.5, 0.3404], ["Si", 0.6667, 0.8333, 0.3404], ["Si", 0.5, 1.0, 0.3404], ["Si", 0.6667, 0.3333, 0.3404], ["Si", 0.8333, 0.6667, 0.3404], ["Si", 0.8333, 0.1667, 0.3404], ["C", 0.1667, 0.6667, 0.328], ["C", 0.3333, 0.0, 0.328], ["C", 0.1667, 0.1667, 0.328], ["C", 0.3333, 0.5, 0.328], ["C", 0.5, 0.8333, 0.328], ["C", 0.5, 0.3333, 0.328], ["C", 0.6667, 0.6667, 0.328], ["C", 0.8333, 0.0, 0.328], ["C", 0.6667, 0.1667, 0.328], ["C", 0.8333, 0.5, 0.328], ["C", 0.0, 0.8333, 0.328], ["C", 0.0, 0.3333, 0.328], ["H", 0.1667, 0.6667, 0.307], ["H", 0.3333, 0.0, 0.307], ["H", 0.1667, 0.1667, 0.307], ["H", 0.3333, 0.5, 0.307], ["H", 0.5, 0.8333, 0.307], ["H", 0.5, 0.3333, 0.307], ["H", 0.6667, 0.6667, 0.307], ["H", 0.8333, 0.0, 0.307], ["H", 0.6667, 0.1667, 0.307], ["H", 0.8333, 0.5, 0.307], ["H", 0.0, 0.8333, 0.307], ["H", 0.0, 0.3333, 0.307], ["Si", 0.9982, 0.5008, 0.9998], ["Si", 0.166, 0.8368, 0.9994], ["Si", 0.9983, 0.999, 0.0003], ["Si", 0.1669, 0.3354, 0.0], ["Si", 0.3343, 0.665, 0.0002], ["Si", 0.3341, 0.1658, 0.9994], ["Si", 0.4995, 0.5019, 0.0004], ["Si", 0.6697, 0.8386, 0.9996], ["Si", 0.4957, 0.0005, 0.9993], ["Si", 0.6681, 0.3357, 0.0002], ["Si", 0.8357, 0.668, 0.0005], ["Si", 0.8348, 0.1665, 0.0003], ["C", 0.1669, 0.6683, 0.011], ["C", 0.3322, 0.0005, 0.0125], ["C", 0.1669, 0.1675, 0.0112], ["C", 0.3331, 0.4994, 0.013], ["C", 0.5001, 0.8352, 0.0117], ["C", 0.5, 0.3343, 0.0116], ["C", 0.6676, 0.6688, 0.0114], ["C", 0.8346, 0.0014, 0.013], ["C", 0.6659, 0.1664, 0.0113], ["C", 0.8334, 0.5011, 0.0129], ["C", 0.0002, 0.8345, 0.0127], ["C", 0.0004, 0.3352, 0.0119], ["Si", 0.1666, 0.6671, 0.049], ["Si", 0.333, 0.9998, 0.0494], ["Si", 0.1667, 0.1667, 0.0491], ["Si", 0.3331, 0.4997, 0.0497], ["Si", 0.5, 0.8339, 0.0491], ["Si", 0.4998, 0.3333, 0.0492], ["Si", 0.6668, 0.6671, 0.0492], ["Si", 0.8334, 1.0, 0.0496], ["Si", 0.6663, 0.1662, 0.0491], ["Si", 0.8334, 0.5001, 0.0497], ["Si", 0.0001, 0.8335, 0.0496], ["Si", 0.0002, 0.3338, 0.0493], ["C", 0.1667, 0.5, 0.0617], ["C", 0.3333, 0.8333, 0.0617], ["C", 0.1667, 1.0, 0.0617], ["C", 0.3333, 0.3333, 0.0617], ["C", 0.5, 0.6667, 0.0617], ["C", 0.5, 0.1667, 0.0617], ["C", 0.6667, 0.5, 0.0617], ["C", 0.8333, 0.8333, 0.0617], ["C", 0.6667, 1.0, 0.0617], ["C", 0.8333, 0.3333, 0.0617], ["C", 0.0, 0.6667, 0.0617], ["C", 0.0, 0.1667, 0.0617], ["Si", 0.1667, 0.5, 0.0989], ["Si", 0.3333, 0.8333, 0.0989], ["Si", 0.1667, 1.0, 0.0989], ["Si", 0.3333, 0.3333, 0.0989], ["Si", 0.5, 0.6667, 0.0989], ["Si", 0.5, 0.1667, 0.0989], ["Si", 0.6667, 0.5, 0.0989], ["Si", 0.8333, 0.8333, 0.0989], ["Si", 0.6667, 1.0, 0.0989], ["Si", 0.8333, 0.3333, 0.0989], ["Si", 0.0, 0.6667, 0.0989], ["Si", 0.0, 0.1667, 0.0989], ["C", 0.1667, 0.6667, 0.1113], ["C", 0.3333, 0.0, 0.1113], ["C", 0.1667, 0.1667, 0.1113], ["C", 0.3333, 0.5, 0.1113], ["C", 0.5, 0.8333, 0.1113], ["C", 0.5, 0.3333, 0.1113], ["C", 0.6667, 0.6667, 0.1113], ["C", 0.8333, 0.0, 0.1113], ["C", 0.6667, 0.1667, 0.1113], ["C", 0.8333, 0.5, 0.1113], ["C", 0.0, 0.8333, 0.1113], ["C", 0.0, 0.3333, 0.1113], ["Si", 0.1667, 0.6667, 0.1484], ["Si", 0.3333, 0.0, 0.1484], ["Si", 0.1667, 0.1667, 0.1484], ["Si", 0.3333, 0.5, 0.1484], ["Si", 0.5, 0.8333, 0.1484], ["Si", 0.5, 0.3333, 0.1484], ["Si", 0.6667, 0.6667, 0.1484], ["Si", 0.8333, 0.0, 0.1484], ["Si", 0.6667, 0.1667, 0.1484], ["Si", 0.8333, 0.5, 0.1484], ["Si", 0.0, 0.8333, 0.1484], ["Si", 0.0, 0.3333, 0.1484], ["C", 1.0, 0.5, 0.1606], ["C", 0.1667, 0.8333, 0.1606], ["C", 0.0, 0.0, 0.1606], ["C", 0.1667, 0.3333, 0.1606], ["C", 0.3333, 0.6667, 0.1606], ["C", 0.3333, 0.1667, 0.1606], ["C", 0.5, 0.5, 0.1606], ["C", 0.6667, 0.8333, 0.1606], ["C", 0.5, 1.0, 0.1606], ["C", 0.6667, 0.3333, 0.1606], ["C", 0.8333, 0.6667, 0.1606], ["C", 0.8333, 0.1667, 0.1606], ["Si", 1.0, 0.5, 0.1978], ["Si", 0.1667, 0.8333, 0.1978], ["Si", 0.0, 0.0, 0.1978], ["Si", 0.1667, 0.3333, 0.1978], ["Si", 0.3333, 0.6667, 0.1978], ["Si", 0.3333, 0.1667, 0.1978], ["Si", 0.5, 0.5, 0.1978], ["Si", 0.6667, 0.8333, 0.1978], ["Si", 0.5, 1.0, 0.1978], ["Si", 0.6667, 0.3333, 0.1978], ["Si", 0.8333, 0.6667, 0.1978], ["Si", 0.8333, 0.1667, 0.1978], ["C", 0.1667, 0.6667, 0.2102], ["C", 0.3333, 0.0, 0.2102], ["C", 0.1667, 0.1667, 0.2102], ["C", 0.3333, 0.5, 0.2102], ["C", 0.5, 0.8333, 0.2102], ["C", 0.5, 0.3333, 0.2102], ["C", 0.6667, 0.6667, 0.2102], ["C", 0.8333, 0.0, 0.2102], ["C", 0.6667, 0.1667, 0.2102], ["C", 0.8333, 0.5, 0.2102], ["C", 0.0, 0.8333, 0.2102], ["C", 0.0, 0.3333, 0.2102], ["H", 0.1667, 0.6667, 0.2312], ["H", 0.3333, 0.0, 0.2312], ["H", 0.1667, 0.1667, 0.2312], ["H", 0.3333, 0.5, 0.2312], ["H", 0.5, 0.8333, 0.2312], ["H", 0.5, 0.3333, 0.2312], ["H", 0.6667, 0.6667, 0.2312], ["H", 0.8333, 0.0, 0.2312], ["H", 0.6667, 0.1667, 0.2312], ["H", 0.8333, 0.5, 0.2312], ["H", 0.0, 0.8333, 0.2312], ["H", 0.0, 0.3333, 0.2312], ["O", 0.8235, 0.0098, 0.6194], ["O", 0.9301, 0.6118, 0.7737], ["Nb", 0.0321, 0.2638, 0.8301], ["Nb", 0.5527, 0.366, 0.7887], ["O", 0.5959, 0.6825, 0.7524], ["Nb", 0.5316, 0.3738, 0.9011], ["O", 0.1766, 0.348, 0.9673], ["O", 0.8595, 0.8658, 0.926], ["O", 0.3922, 0.1711, 0.7932], ["O", 0.3457, 0.8739, 0.922], ["O", 0.1263, 0.9726, 0.8276], ["Y", 0.0303, 0.2655, 0.6021], ["O", 0.3563, 0.6562, 0.8507], ["O", 0.1638, 0.3261, 0.5698], ["O", 0.6543, 0.4847, 0.926], ["O", 0.948, 0.6542, 0.9225], ["O", 0.8325, 0.1551, 0.5728], ["O", 0.3269, 0.0275, 0.6124], ["O", 0.2508, 0.4736, 0.6166], ["Nb", 0.3324, 0.7305, 0.8126], ["O", 0.8468, 0.9577, 0.6806], ["O", 0.4882, 0.5041, 0.9676], ["O", 0.1589, 0.9767, 0.9246], ["O", 0.7267, 0.3648, 0.8005], ["O", 0.8472, 0.1605, 0.9684], ["Nb", 0.9929, 0.0119, 0.711], ["O", 0.3292, 0.6629, 0.5697], ["Nb", 0.2502, 0.1564, 0.8189], ["Nb", 0.8814, 0.6013, 0.8696], ["Y", 0.2665, 0.6992, 0.8888], ["O", 0.6316, 0.1143, 0.8676], ["O", 0.3399, 0.1553, 0.9672], ["O", 0.8303, 0.6531, 0.571], ["Nb", 0.8298, 0.4719, 0.9437], ["O", 0.9809, 0.4967, 0.9674], ["O", 0.9636, 0.1411, 0.7289], ["O", 0.8306, 0.3497, 0.9196], ["Nb", 0.1516, 0.0031, 0.5964], ["Nb", 0.6698, 0.9737, 0.5983], ["O", 0.8331, 0.5272, 0.6135], ["O", 0.6391, 0.1271, 0.6135], ["O", 0.4776, 0.476, 0.8748], ["Y", 0.8308, 0.1978, 0.8906], ["O", 0.6641, 0.4814, 0.7601], ["Nb", 0.47, 0.5585, 0.8426], ["Nb", 0.4577, 0.0436, 0.8512], ["O", 0.4647, 0.178, 0.914], ["O", 0.14, 0.6614, 0.814], ["Nb", 0.342, 0.0316, 0.939], ["O", 0.5122, 0.0086, 0.5708], ["Nb", 0.9258, 0.5144, 0.8026], ["O", 0.5401, 0.4562, 0.8185], ["O", 0.5178, 0.5071, 0.5702], ["O", 0.9917, 0.3715, 0.8044], ["Nb", 0.4051, 0.5851, 0.7658], ["Nb", 0.3346, 0.472, 0.9452], ["Nb", 0.7832, 0.6933, 0.7584], ["O", 0.3696, 0.7444, 0.7765], ["Y", 0.1647, 0.2438, 0.7533], ["O", 0.7036, 0.4302, 0.8782], ["Nb", 0.8612, 0.0412, 0.9415], ["O", 0.3434, 0.6526, 0.9683], ["O", 0.9917, 0.3288, 0.8603], ["O", 0.1208, 0.183, 0.7958], ["O", 0.9818, 0.1734, 0.9182], ["O", 0.3822, 0.5744, 0.8065], ["O", 0.6786, 0.8573, 0.9677], ["O", 0.1472, 0.8304, 0.5705], ["O", 0.113, 0.1027, 0.6794], ["O", 0.3613, 0.3605, 0.921], ["O", 0.8795, 0.6043, 0.8317], ["Nb", 0.6495, 0.5201, 0.5979], ["O", 0.8523, 0.6693, 0.9682], ["O", 0.6441, 0.3187, 0.5703], ["O", 0.0457, 0.5976, 0.8775], ["O", 0.1598, 0.6732, 0.6152], ["O", 0.1635, 0.0766, 0.7307], ["O", 0.4485, 0.9315, 0.821], ["O", 0.4757, 0.9938, 0.9667], ["O", 0.8871, 0.814, 0.731], ["O", 0.8232, 0.7879, 0.7895], ["O", 0.6394, 0.6405, 0.6186], ["O", 0.9837, 0.2411, 0.6492], ["O", 0.6993, 0.0039, 0.9205], ["O", 0.9012, 0.0709, 0.8359], ["Nb", 0.972, 0.0721, 0.6531], ["Y", 0.5019, 0.8314, 0.9421], ["O", 0.6696, 0.8517, 0.5703], ["O", 0.529, 0.3307, 0.6142], ["O", 0.8951, 0.7759, 0.8713], ["O", 0.3655, 0.6177, 0.9193], ["O", 0.5043, 0.8191, 0.6156], ["Nb", 0.9949, 0.6535, 0.5959], ["Nb", 0.3203, 0.6548, 0.6061], ["Nb", 0.5065, 0.1664, 0.5967], ["O", 0.6817, 0.3477, 0.9681], ["O", 0.002, 0.514, 0.5709], ["O", 0.0225, 0.0076, 0.5699], ["O", 0.3203, 0.9, 0.8705], ["O", 0.2298, 0.3081, 0.839], ["Nb", 0.9887, 0.8241, 0.9416], ["O", 0.3987, 0.4012, 0.7725], ["O", 0.6414, 0.7205, 0.8412], ["O", 0.2538, 0.4836, 0.7444], ["Y", 0.8798, 0.8557, 0.8309], ["O", 0.4009, 0.1825, 0.8476], ["O", 0.0192, 0.8297, 0.6128], ["O", 0.9861, 0.9865, 0.9678], ["O", 0.1084, 0.1162, 0.62], ["O", 0.3288, 0.1474, 0.5706], ["O", 0.1603, 0.8522, 0.9671]]}, "definitions": "The barrier for holes is the channel's valence edge less the insulator's, and that for electrons is the insulator's conduction edge less the channel's. By our own rule, the glass's valence edge passes over one filled level for every 20 anions, which in oxides usually puts it 0.2 to 0.7 eV under the highest, and with nitrogen can put it further. Its conduction edge passes over up to as many empty levels that are spread over fewer than ten atoms.", "run_times": ["r²SCAN and HSE06 on the channel's crystal (8 atoms): 8 s on 16 vCPUs (Intel Xeon).", "melt, quench and vibrations of the glass with PET-MAD, 6 runs (99 atoms): 2,454 to 2,585 s each on 4 vCPUs (AMD EPYC).", "r²SCAN relaxation of the glass in the DFT code, 6 runs (99 atoms): 217 to 1,347 s each on 16 vCPUs (AMD EPYC, Intel Xeon).", "levels of the glass in the DFT code, once with HSE06 and twice with dielectric-dependent PBE0, 6 runs (99 atoms): 314 to 1,065 s each on 16 vCPUs (AMD EPYC, Intel Xeon).", "melt and quench of the insulator on the channel with PET-MAD, 10 runs (279 atoms): 1,115 to 1,796 s each on 16 vCPUs (AMD EPYC).", "r²SCAN relaxation of the stack in the DFT code, 10 runs (375 atoms): 280 to 901 s each on 16 vCPUs (Intel Xeon)."]}